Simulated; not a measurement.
{"step": "Zn(C2H5)Cl* → Zn(C2H5)* + Cl*", "face": "Ir(111)", "about": "Part of a network of reactions for the thermal atomic layer deposition of Ir on itself. The slab was cut from the crystal at rev-vdW-DF2's lattice (a = 3.859 Å), and is 11.1 Å thick, with its lowest 67% of atoms held. In rev-vdW-DF2's tests of this slab with Cl, CO and an adatom, a finer k-mesh than the energies' moved an energy of adsorption by up to 0.02 eV (1.0%), a wider cell (where the site was the same) by 0.05 eV (2.3%), and more held layers by 0.06 eV (2.9%), where the percentages are of those energies' mean size.", "method": "Plane-wave PAW DFT in our DFT code. rev-vdW-DF2 made the structures and vibrations, from starts that learned potentials proposed, and r²SCAN+rVV10, optB88-vdW and RPBE are single points on those structures. optB88-vdW is close kin to rev-vdW-DF2, so their agreement shows little, and RPBE has no dispersion, so it binds large fragments too weakly. A star marks what is adsorbed. Each fragment is alone in its cell on a clean face, where a film that grows is crowded and rough. Energies are electronic, with no zero-point energy unless they say so. The slab is Ir96, with its lowest 64 atoms held, in a cell of 1.03 nm² by 32.5 Å, with a dipole correction. Its k-mesh is 2×2 shifted for structures and 3×3 shifted for energies, which are extrapolated from a Gaussian smearing of 0.2 eV. Each energy had a search for lower electronic states. rev-vdW-DF2's also tested for a magnet, and the other methods have spin only where it found one. Wavenumbers are with the slab held still, so by the reduced mass the stretch of a bond to one of its atoms is too low, by up to about half where that atom is much the lighter. Reactants and products are each at their lowest found, and apart, from runs that aren't among those timed here. Free molecules and solids were relaxed in rev-vdW-DF2 too, in cells and meshes of their own, and each method has one cutoff for them and the slab. Atoms count as bonded within 1.22 times the sum of their covalent radii plus 0.1 Å, and hollows of different stacking aren't told apart.", "search": "The learned potential PET-MAD began 36 scans and 80 guesses with the bonds half made, and refined the lowest. Another learned potential climbed from 32 copies of the lowest tops. DFT tried 4 of the lowest paths, and a lower one may exist. Moves between sites and conformers are taken to be faster than the step. One calculator jumped between all these structures, which is the likely cause of any warning on its trajectory's energy.", "known_errors": ["Against 15 barriers of small molecules on Ru, Rh, Ir and NiAl, derived from measurements (three are those of functionals that match molecular beams, one of them RPBE), the mean absolute error was 0.41 eV (46% of the mean size) in rev-vdW-DF2, 0.50 (55%) in r²SCAN+rVV10, 0.35 (39%) in optB88-vdW and 0.16 (18%) in RPBE. On average rev-vdW-DF2 put the 7 from the gas 0.56 eV (77%) too low, the 5 splittings on the surface 0.29 eV (31%) too low and the 3 recombinations 0.28 eV (22%) too high. In rev-vdW-DF2, 29 differences between them of over 0.2 eV (0.87 on average) were 58% off, and 86% had the right sign. So rev-vdW-DF2 missed our pass mark (0.2 eV and 25%, with differences under 50% off and 85% right in sign). RPBE met it. Trends between faces are barely tested. No measured case had a halogen, a precursor or a large ligand, or was on Mo or a silicide.", "In all 26 whole reactions that were checked against tabulated enthalpies (of metal halides, carbonyls and RuO₄), all four methods put the way from the gaseous precursor to the film too far uphill, by a mean 1.6 to 1.9 eV a molecule (47% to 57% of the mean size). Their spread doesn't show this error, and how it's shared among the steps is unknown.", "A random 162 steps were searched again on PET-MAD alone, about three times as hard and from another seed. In rev-vdW-DF2 its top was over 0.1 eV lower (about 14% of a typical barrier) in 24, and that much higher in 11. Only 10 of the lower ones were converged saddles that lead to the products, and those were at most 0.5 eV lower.", "As a test of the program alone, VASP made r²SCAN+rVV10 single points on the same structures for 1099 steps of smaller fragments without spin. Its barriers differed from our DFT code's by a mean 0.004 eV (0.6% of their mean size), and by at most 0.03."], "outcome": "The top is a saddle that was converged on DFT's forces, with a negative curvature along its mode. DFT relaxations from its two sides gave the structures before and after it. Those could stop at 0.05 eV/Å, so either may be a shelf and no true minimum. The Zn–Cl distance is already 2.76 Å in the minimum before this saddle, as such a bond is stretched in the reactant too.", "top_above_the_reactants_eV": {"rev-vdW-DF2": 0.04, "r²SCAN+rVV10": 0.06, "optB88-vdW": 0.06, "RPBE": 0.01, "range": "0.05 eV, of values near zero (0.02 eV without RPBE)"}, "top_above_the_free_molecule_eV": {"rev-vdW-DF2": -1.56, "r²SCAN+rVV10": -1.88, "optB88-vdW": -1.58, "RPBE": -0.54, "range": "1.34 eV, 96% of their mean size (0.32 eV without RPBE)", "signs": "agree"}, "reaction_energy_eV": {"rev-vdW-DF2": -0.22, "r²SCAN+rVV10": -0.27, "optB88-vdW": -0.13, "RPBE": -0.14, "range": "0.14 eV, 74% of their mean size (0.14 eV without RPBE)", "signs": "agree"}, "rates": {"about": "By transition-state theory, at kT/h over the highest in free energy of the top and the two sides, with no tunnelling, diffusion or count of equivalent paths. Where two fragments meet, a constant is per site, and is to be multiplied by both coverages. The adsorbate's atoms vibrate harmonically on a rigid slab, with imaginary modes and those under 50 cm⁻¹ raised to that, which understates the entropy of what is loosely bound.", "°C": [200, 300, 400], "forward": {"rev-vdW-DF2_zero_point_change_to_the_top_eV": 0.0, "rev-vdW-DF2_prefactor_over_the_top_at_300_°C_per_s": "2.6e+12", "log10_rate_constant_per_s": {"rev-vdW-DF2": [12.0, 12.0, 12.1], "r²SCAN+rVV10": [11.8, 11.9, 12.0], "optB88-vdW": [11.8, 11.9, 12.0], "RPBE": [12.3, 12.3, 12.4], "range": [0.5, 0.4, 0.4], "range_without_RPBE": [0.2, 0.1, 0.1]}}, "backward": {"rev-vdW-DF2_zero_point_change_to_the_top_eV": -0.01, "rev-vdW-DF2_prefactor_over_the_top_at_300_°C_per_s": "6.7e+12", "log10_rate_constant_per_s": {"rev-vdW-DF2": [10.1, 10.6, 10.9], "r²SCAN+rVV10": [9.4, 10.0, 10.4], "optB88-vdW": [10.8, 11.2, 11.5], "RPBE": [11.3, 11.6, 11.8], "range": [1.9, 1.6, 1.4], "range_without_RPBE": [1.4, 1.2, 1.1]}}, "from_the_gas": {"about": "Of an ideal gas that is trapped at every collision, and then either leaves or takes this step, on 15 sites a nm².", "collisions_per_site_and_s_at_10_Pa": [7100.0, 6400.0, 5900.0], "log10_chance_per_collision": {"rev-vdW-DF2": [0.0, 0.0, 0.0], "r²SCAN+rVV10": [0.0, 0.0, 0.0], "optB88-vdW": [0.0, 0.0, 0.0], "RPBE": [0.0, 0.0, -0.1], "range": [0.0, 0.0, 0.1], "range_without_RPBE": [0.0, 0.0, 0.0]}}}, "in_rev-vdW-DF2": {"apart": {"Zn(C2H5)Cl*": "Zn to 3 Ir; Cl to 1 Ir", "Zn(C2H5)*": "Zn to 3 Ir", "Cl*": "Cl to 3 Ir"}, "along_the_path": {"before": {"eV_against_the_top_on_the_structures_mesh": -0.04, "parting_Zn1–Cl9_Å": 2.76, "bonded": "Zn to 3 Ir; Cl to 1 Ir"}, "top": {"eV_against_the_top_on_the_structures_mesh": 0.0, "parting_Zn1–Cl9_Å": 3.69, "bonded": "Zn to 3 Ir; Cl to 1 Ir"}, "after": {"eV_against_the_top_on_the_structures_mesh": -0.25, "parting_Zn1–Cl9_Å": 4.71, "bonded": "Zn to 3 Ir; Cl to 3 Ir"}}, "at_the_top": {"bonds_to_the_slab_Å": {"Zn1–Ir(s)": [2.63, 2.66, 2.7], "Cl9–Ir(s)": [2.34]}, "own_bonds_Å": {"Zn1–C2": 1.97, "C2–H3": 1.1, "C2–H4": 1.1, "C2–C5": 1.52, "C5–H6": 1.1, "C5–H7": 1.1, "C5–H8": 1.1}, "bader_charge_e": -0.0, "bader_charges_e": {"Zn1": 0.6, "C2": -0.25, "H3": 0.01, "H4": 0.01, "C5": 0.04, "H6": -0.01, "H7": -0.0, "H8": -0.01, "Cl9": -0.39}, "work_function_eV": {"clean": 5.75, "with_it": 5.49}, "d_band_centre_of_the_bonded_atoms_when_clean_eV": -2.13, "largest_move_of_a_slab_atom_Å": 0.06, "wavenumbers_cm-1": "52i 14i 29 37 51 52 59 138 221 222 274 495 610 886 921 986 1105 1201 1362 1401 1440 1441 2916 2951 2974 2990 3011", "structure_Å": "Zn1 0.00 0.00 2.14; C2 0.39 0.06 4.07; H3 0.27 -0.97 4.43; H4 -0.40 0.68 4.52; C5 1.79 0.61 4.33; H6 2.57 0.00 3.86; H7 2.00 0.63 5.42; H8 1.91 1.64 3.96; Cl9 -3.06 -2.06 2.31; Ir(s) 0.09 -1.59 0.01; Ir(s) -1.32 0.82 0.02; Ir(s) 1.44 0.80 0.01; Ir(s) -2.67 -1.57 0.05"}}, "notes": ["No barrier was sought between the gas and its adsorbed state."], "run_times": ["a search for a fragment's poses with the learned potential PET-MAD (105 atoms): 937 s on 16 vCPUs (AMD EPYC).", "a search for a step's saddles with the learned potential PET-MAD (105 atoms): 3,932 s on 16 vCPUs (AMD EPYC).", "rev-vdW-DF2 search for a saddle and its ends in our DFT code, with the learned potential PET-MAD choosing the steps, 2 runs (105 atoms): 1,024 to 14,833 s each on 16 vCPUs (Intel Xeon).", "rev-vdW-DF2 relaxation of a slab in our DFT code (96 atoms): 58 s on 16 vCPUs (AMD EPYC).", "rev-vdW-DF2 single point on a slab in our DFT code, with a search for lower electronic states, 3 runs (96 to 105 atoms): 35 to 544 s each on 16 vCPUs (AMD EPYC).", "r²SCAN+rVV10 single point on a slab in our DFT code, with a search for lower electronic states, 2 runs (96 to 105 atoms): 256 to 563 s each on 16 vCPUs (AMD EPYC, Intel Xeon).", "optB88-vdW single point on a slab in our DFT code, with a search for lower electronic states, 2 runs (96 to 105 atoms): 82 to 149 s each on 16 vCPUs (AMD EPYC).", "RPBE single point on a slab in our DFT code, with a search for lower electronic states, 2 runs (96 to 105 atoms): 69 to 229 s each on 16 vCPUs (AMD EPYC, Intel Xeon).", "searches for saddles and their ends with a learned potential, and not DFT (105 atoms): 14 s on one shared H100.", "rev-vdW-DF2 force constants of an adsorbate by finite differences in our DFT code, 2 runs (105 atoms): 2,399 to 3,269 s each on 16 vCPUs (Intel Xeon)."]}